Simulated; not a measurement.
{"formula": "ZrMoCr4", "space_group": "F-43m", "property": "orbital make-up of the electronic states", "method": {"name": "r²SCAN, with Löwdin's projections of the states", "program": "our DFT code", "known_error": "In our tests on 61 crystals, our DFT code and VASP agreed within 0.05 eV on a centre and 1 point on a share nine times in ten, but another choice of orbitals often changes a share by 10 to 60% of itself, and typically moves a centre by 0.1 eV, or by 0.3 for an early metal's d and 0.7 for a metal's p."}, "notes": ["Our DFT code projects the states on free atoms' orbitals, made orthogonal by Löwdin's method, and our own script averages over energy, so counts and shares are approximate.", "A shell's centre is the mean energy of the middle 80% of its filled states, over all its element's atoms, and its marks are the means around their 10% and 90% points. Its count includes its share of the bonds, so a formally empty shell has one too.", "Energies are from the Fermi level, and states are counted down to −17 eV. A shell may have gaps between its marks, so its centre is a mean and needn't be a level. Weight in a distant band can pull a mark far out, and the centre too.", "Densities of states are of both spins, and are converged to about 5%, except beside narrow peaks and in dips. Those at the Fermi level are averaged over about 0.1 eV, so beside a steep edge they take in its tail.", "The rest of the states lies in shells that aren't named, such as most elements' outer s, or in no orbital, as between the atoms. Most metals' empty p shells aren't projected on, so their neighbours' counts and shares take in part of that weight.", "The remaining notes are on the crystal's structure and ground state.", "r²SCAN puts the magnetic metals Cr, Fe and Co too low in energy beside many of their compounds, so one that has been made can seem unstable, most of all where that element is among its competing phases.", "r²SCAN can give a metal moments that are too large, or that the real one lacks, and can choose the wrong order."], "caution": "The crystal's structure or ground state is in some doubt; see the notes after the results.", "structure": {"cell": {"a": 6.97}, "sites": [["Zr", "4a", 0, 0, 0], ["Mo", "4c", 0.25, 0.25, 0.25], ["Cr", "16e", 0.6246, 0.6246, 0.6246]], "relaxed_in": "r²SCAN", "starting_structure": "a calculated one from the Alexandria database"}, "values": {"filled_shells": {"Zr 4d": {"electrons_per_atom": 3.0, "centre_eV": -2.31, "lower_mark_eV": -4.2, "upper_mark_eV": -0.8}, "Mo 4d": {"electrons_per_atom": 5.2, "centre_eV": -2.31, "lower_mark_eV": -4.0, "upper_mark_eV": -0.9}, "Cr 3d": {"electrons_per_atom": 5.1, "centre_eV": -2.1, "lower_mark_eV": -3.8, "upper_mark_eV": -0.7}}, "states_at_the_fermi_level_per_eV_per_atom": 0.86, "mean_states_per_eV_per_atom_in_ranges_from_the_fermi_level": {"−1.5 to 0 eV": 1.03, "−0.3 to 0 eV": 0.7, "0 to 0.3 eV": 1.28, "0 to 1.5 eV": 1.33}, "shares_at_the_fermi_level_percent": {"Cr 3d": 67, "Mo 4d": 16, "Zr 4d": 11, "the rest": 7}, "states_at_the_fermi_level_per_eV_per_atom_of_its_element": {"Zr 4d": 0.54, "Mo 4d": 0.81, "Cr 3d": 0.86}}, "ground_state": {"method": "r²SCAN", "program": "our DFT code", "energy_above_hull_meV_per_atom": 277, "magnetic_order": "antiferromagnetic", "kind_of_order_is_decided_in_this_method": false}, "notes_on_the_results": {"notes": ["Within 1.5 eV of the Fermi level the density of states, per eV and atom and averaged over about 0.1 eV, is highest (1.82) at −1.45 eV. It stays above half of that from −2.63 to −0.83 eV, which reaches beyond those 1.5 eV. Within 1.5 eV of the Fermi level it is lowest (0.45) at −0.65 eV.", "The remaining notes are on the crystal's structure and ground state.", "The magnetic order is undecided, since the lowest states are too close to rank with confidence.", "In its magnetic order, a distortion strains the crystal by up to 1.1%, which is averaged out in the structure that is given."]}, "run_times": {"this_property": ["Our DFT code, r²SCAN single point with density of states (12 atoms, 245 k-points, 1,960-point k-mesh for the density of states, spin-polarised): 77 s on 16 vCPUs (AMD EPYC)."]}}